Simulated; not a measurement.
{"step": "SiCl2* → SiCl* + Cl*", "face": "W(110)", "about": "Part of a network of reactions for the thermal atomic layer deposition of W on itself. The slab was cut from the crystal at rev-vdW-DF2's lattice (a = 3.172 Å), and is 6.7 Å thick, with its lowest 50% of atoms held. In rev-vdW-DF2's tests of this slab with Cl, CO and an adatom, a finer k-mesh than the energies' moved an energy of adsorption by up to 0.04 eV (2.1%), a wider cell (where the site was the same) by 0.010 eV (0.5%), and more held layers by 0.02 eV (0.8%), where the percentages are of those energies' mean size.", "method": "Plane-wave PAW DFT in our DFT code. rev-vdW-DF2 made the structures and vibrations, from starts that learned potentials proposed, and r²SCAN+rVV10, optB88-vdW and RPBE are single points on those structures. optB88-vdW is close kin to rev-vdW-DF2, so their agreement shows little, and RPBE has no dispersion, so it binds large fragments too weakly. A star marks what is adsorbed. Each fragment is alone in its cell on a clean face, where a film that grows is crowded and rough. Energies are electronic, with no zero-point energy unless they say so. The slab is W64, with its lowest 32 atoms held, in a cell of 1.14 nm² by 22.5 Å, with a dipole correction. Its k-mesh is 3×3 for structures and 3×3 for energies, which are extrapolated from a Gaussian smearing of 0.2 eV. Each energy had a search for lower electronic states. rev-vdW-DF2's also tested for a magnet, and the other methods have spin only where it found one. Wavenumbers are with the slab held still, so by the reduced mass the stretch of a bond to one of its atoms is too low, by up to about half where that atom is much the lighter. Reactants and products are each at their lowest found, and apart, from runs that aren't among those timed here. Free molecules and solids were relaxed in rev-vdW-DF2 too, in cells and meshes of their own, and each method has one cutoff for them and the slab. Atoms count as bonded within 1.22 times the sum of their covalent radii plus 0.1 Å, and hollows of different stacking aren't told apart.", "search": "The learned potential PET-MAD began 18 scans and 40 guesses with the bonds half made, and refined the lowest, which it also tried at 24 other places. Another learned potential climbed from 32 copies of the lowest tops. DFT tried 2 of the lowest paths, and a lower one may exist. Moves between sites and conformers are taken to be faster than the step. One calculator jumped between all these structures, which is the likely cause of any warning on its trajectory's energy.", "known_errors": ["Against 15 barriers of small molecules on Ru, Rh, Ir and NiAl, derived from measurements (three are those of functionals that match molecular beams, one of them RPBE), the mean absolute error was 0.41 eV (46% of the mean size) in rev-vdW-DF2, 0.50 (55%) in r²SCAN+rVV10, 0.35 (39%) in optB88-vdW and 0.16 (18%) in RPBE. On average rev-vdW-DF2 put the 7 from the gas 0.56 eV (77%) too low, the 5 splittings on the surface 0.29 eV (31%) too low and the 3 recombinations 0.28 eV (22%) too high. In rev-vdW-DF2, 29 differences between them of over 0.2 eV (0.87 on average) were 58% off, and 86% had the right sign. So rev-vdW-DF2 missed our pass mark (0.2 eV and 25%, with differences under 50% off and 85% right in sign). RPBE met it. Trends between faces are barely tested. No measured case had a halogen, a precursor or a large ligand, or was on Mo or a silicide.", "A random 162 steps were searched again on PET-MAD alone, about three times as hard and from another seed. In rev-vdW-DF2 its top was over 0.1 eV lower (about 14% of a typical barrier) in 24, and that much higher in 11. Only 10 of the lower ones were converged saddles that lead to the products, and those were at most 0.5 eV lower.", "As a test of the program alone, VASP made r²SCAN+rVV10 single points on the same structures for 1099 steps of smaller fragments without spin. Its barriers differed from our DFT code's by a mean 0.004 eV (0.6% of their mean size), and by at most 0.03."], "outcome": "The top is a saddle that was converged on DFT's forces, with a negative curvature along its mode. DFT relaxations from its two sides gave the structures before and after it. Those could stop at 0.05 eV/Å, so either may be a shelf and no true minimum.", "top_above_the_reactants_eV": {"rev-vdW-DF2": 0.04, "r²SCAN+rVV10": 0.07, "optB88-vdW": 0.04, "RPBE": 0.08, "range": "0.04 eV, of values near zero (0.03 eV without RPBE)"}, "top_above_the_free_molecule_eV": {"rev-vdW-DF2": -3.05, "r²SCAN+rVV10": -3.52, "optB88-vdW": -2.92, "RPBE": -2.06, "range": "1.46 eV, 51% of their mean size (0.60 eV without RPBE)", "signs": "agree"}, "reaction_energy_eV": {"rev-vdW-DF2": -1.28, "r²SCAN+rVV10": -1.49, "optB88-vdW": -1.26, "RPBE": -1.43, "range": "0.23 eV, 17% of their mean size (0.23 eV without RPBE)", "signs": "agree"}, "rates": {"about": "By transition-state theory, at kT/h over the highest in free energy of the top and the two sides, with no tunnelling, diffusion or count of equivalent paths. Where two fragments meet, a constant is per site, and is to be multiplied by both coverages. The adsorbate's atoms vibrate harmonically on a rigid slab, with imaginary modes and those under 50 cm⁻¹ raised to that, which understates the entropy of what is loosely bound.", "°C": [200, 300, 400], "forward": {"rev-vdW-DF2_zero_point_change_to_the_top_eV": -0.01, "rev-vdW-DF2_prefactor_over_the_top_at_300_°C_per_s": "5.1e+12", "log10_rate_constant_per_s": {"rev-vdW-DF2": [12.4, 12.5, 12.6], "r²SCAN+rVV10": [12.1, 12.2, 12.3], "optB88-vdW": [12.4, 12.5, 12.5], "RPBE": [12.0, 12.1, 12.2], "range": [0.4, 0.4, 0.4], "range_without_RPBE": [0.3, 0.3, 0.3]}}, "backward": {"rev-vdW-DF2_zero_point_change_to_the_top_eV": -0.03, "rev-vdW-DF2_prefactor_over_the_top_at_300_°C_per_s": "5.7e+12", "log10_rate_constant_per_s": {"rev-vdW-DF2": [-1.1, 1.4, 3.1], "r²SCAN+rVV10": [-3.7, -0.8, 1.3], "optB88-vdW": [-0.9, 1.5, 3.2], "RPBE": [-3.1, -0.3, 1.7], "range": [2.8, 2.3, 1.9], "range_without_RPBE": [2.8, 2.3, 1.9]}}, "from_the_gas": {"about": "Of an ideal gas that is trapped at every collision, and then either leaves or takes this step, on 15 sites a nm².", "collisions_per_site_and_s_at_10_Pa": [8100.0, 7400.0, 6800.0], "log10_chance_per_collision": {"rev-vdW-DF2": [0.0, 0.0, 0.0], "r²SCAN+rVV10": [0.0, 0.0, 0.0], "optB88-vdW": [0.0, 0.0, 0.0], "RPBE": [0.0, 0.0, 0.0], "range": [0.0, 0.0, 0.0], "range_without_RPBE": [0.0, 0.0, 0.0]}}}, "in_rev-vdW-DF2": {"apart": {"SiCl2*": "Cl to 1 W (×2); Si to 3 W", "Cl*": "Cl to 3 W", "SiCl*": "Si to 4 W"}, "along_the_path": {"before": {"eV_against_the_top_on_the_structures_mesh": -0.04, "parting_Si2–Cl3_Å": 2.25, "bonded": "Cl to 1 W (×2); Si to 3 W"}, "top": {"eV_against_the_top_on_the_structures_mesh": 0.0, "parting_Si2–Cl3_Å": 2.55, "bonded": "Cl to 1 W (×2); Si to 3 W"}, "after": {"eV_against_the_top_on_the_structures_mesh": -1.84, "parting_Si2–Cl3_Å": 3.87, "bonded": "Cl to 3 W (×2); Si to 4 W"}}, "at_the_top": {"bonds_to_the_slab_Å": {"Cl1–W(s)": [2.6], "Si2–W(s)": [2.43, 2.7, 2.73], "Cl3–W(s)": [2.52]}, "own_bonds_Å": {"Cl1–Si2": 2.21, "Si2–Cl3": 2.55}, "bader_charge_e": -0.76, "bader_charges_e": {"Cl1": -0.66, "Si2": 0.48, "Cl3": -0.58}, "work_function_eV": {"clean": 5.02, "with_it": 4.93}, "d_band_centre_of_the_bonded_atoms_when_clean_eV": 0.0, "largest_move_of_a_slab_atom_Å": 0.09, "wavenumbers_cm-1": "118i 63 82 99 129 156 232 241 405", "structure_Å": "Cl1 0.00 0.00 2.67; Si2 -1.56 -1.40 1.98; Cl3 -3.41 0.27 2.48; W(s) -0.13 -0.07 0.08; W(s) -2.91 -0.10 0.04; W(s) -2.01 -2.75 0.02"}}, "notes": ["Past the top further bonds part, to give 2 Cl* + Si*, so the path doesn't end at the equation's products, and any backward rate follows only from detailed balance.", "No barrier was sought between the gas and its adsorbed state."], "run_times": ["a search for a fragment's poses with the learned potential PET-MAD (67 atoms): 489 s on 16 vCPUs (Intel Xeon).", "a search for a step's saddles with the learned potential PET-MAD (67 atoms): 274 s on 16 vCPUs (Intel Xeon).", "rev-vdW-DF2 search for a saddle and its ends in our DFT code, with the learned potential PET-MAD choosing the steps (67 atoms): 3,246 s on 16 vCPUs (Intel Xeon).", "rev-vdW-DF2 relaxation of a slab in our DFT code (64 atoms): 78 s on 16 vCPUs (Intel Xeon).", "rev-vdW-DF2 single point on a slab in our DFT code, with a search for lower electronic states, 3 runs (64 to 67 atoms): 35 to 805 s each on 16 vCPUs (AMD EPYC, Intel Xeon).", "r²SCAN+rVV10 single point on a slab in our DFT code, with a search for lower electronic states, 2 runs (64 to 67 atoms): 108 to 196 s each on 16 vCPUs (AMD EPYC, Intel Xeon).", "optB88-vdW single point on a slab in our DFT code, with a search for lower electronic states, 2 runs (64 to 67 atoms): 58 to 75 s each on 16 vCPUs (AMD EPYC).", "RPBE single point on a slab in our DFT code, with a search for lower electronic states, 2 runs (64 to 67 atoms): 36 to 114 s each on 16 vCPUs (AMD EPYC, Intel Xeon).", "searches for saddles and their ends with a learned potential, and not DFT (67 atoms): 16 s on one shared H100.", "rev-vdW-DF2 force constants of an adsorbate by finite differences in our DFT code (67 atoms): 407 s on 16 vCPUs (AMD EPYC)."]}